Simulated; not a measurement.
{"formula": "NaTl2GaBr4", "space_group": "P2/m", "property": "refractive index and optical absorption", "method": {"name": "r²SCAN+rVV10 by independent particles, moved to HSE06's gap, without excitons, local fields, phonons or spin–orbit coupling", "program": "dft", "known_error": "In our tests on 54 crystals with direct gaps over 1.2 eV, it missed the refractive index measured below the gap by 3% on average, while Abbe numbers were about a quarter too high, and absorption near the edge was often only half the measured."}, "notes": ["If p, d or f levels of Tl form a band edge, spin–orbit coupling mixes them, which can shrink the spread between polarisations.", "The onsets share the error of HSE06's gap. In our tests on ten halides of Tl or Pb, HSE06 without spin–orbit coupling missed the measured gap by 0.3 eV on average, either way.", "In our tests on five halides of Tl or Pb, HSE06's gap with the coupling was 0.4 to 1.0 eV narrower than the measured one.", "The remaining notes are on the crystal's structure and ground state.", "Without spin–orbit coupling, the gap in r²SCAN+rVV10 of a halide of Tl or Pb is typically about 10% too narrow.", "With spin–orbit coupling a gap in r²SCAN+rVV10 is usually too narrow, so it needn't be nearer the real one than the gap without."], "caution": "Some of these results are doubtful; see the notes after them.", "structure": {"cell": {"a": 7.693, "b": 4.405, "c": 7.895, "beta": 108.61}, "sites": [["Na", "1a", 0, 0, 0], ["Tl", "1f", 0, 0.5, 0.5], ["Tl", "1g", 0.5, 0, 0.5], ["Ga", "1e", 0.5, 0.5, 0], ["Br", "2m", 0.2499, 0, 0.7754], ["Br", "2n", 0.2325, 0.5, 0.2204]], "relaxed_in": "r²SCAN+rVV10", "starting_structure": "a calculated one from the Alexandria database"}, "values": {"refractive_index_at_long_wavelengths": 2.19, "electronic_permittivity": 4.79, "refractive_index_at_589_nm": 2.35, "refractive_index_at_589_nm_by_polarisation": {"along b": 2.34, "at 25° from a": 2.34, "at 44° from c": 2.37}, "birefringence_at_long_wavelengths": 0.037, "birefringence_at_589_nm": 0.032, "abbe_number": null, "onset_of_direct_absorption_at_1_per_μm_eV": 2.37, "onset_above_band_gap_eV": 0.18, "onset_of_direct_absorption_at_10_per_μm_eV": 3.44, "direct_absorption_at_589_nm_per_μm": 0, "efficiency_of_an_ideal_solar_cell_0.5_μm_thick_by_direct_absorption_percent": 13.6}, "ground_state": {"method": "r²SCAN+rVV10", "program": "dft", "energy_above_hull_meV_per_atom": 85, "magnetic_order": "none"}, "notes_on_the_results": {"notes": ["Every transition is moved up by 0.40 eV, which makes the least direct gap 2.27 eV, as in HSE06. The band gap in HSE06 is 2.20 eV, and without phonons nothing is absorbed between the two.", "The transition across r²SCAN+rVV10's least direct gap, at Γ, is allowed: its Kane energy 2|p|²/m is 1.05 eV, as a mean over polarisations.", "Some polarisation reaches 1 per μm at 2.31 eV, and at 2.64 eV all of them do, a spread of 0.33 eV. The first polarisation lies along b and the last at 5° from c, 90° apart.", "Up to 9 eV, the mean ε₂, smoothed by 0.1 eV, has a peak of 9.0 at 5.5 eV.", "The mean index rises by 0.1492 from 656 to 486 nm, for an Abbe number of 9.1, which doesn't count, since the crystal absorbs at or near those wavelengths.", "Sunlight (AM1.5G) offers 10.7 mA/cm² above the band gap of 2.20 eV, of which a film 500 nm thick on a mirror, with no reflection at its front, absorbs 7.9 by direct transitions. With only the radiative loss of a perfect absorber with that gap, a film's efficiency would be 13.6%.", "Spin–orbit coupling, which is left out, narrows the least direct gap by 0.15 eV, and may move the onsets by as much."]}, "run_times": {"this_property": ["HSE06 single point with band energies (8 atoms, 45 k-points, bands at 2 k-points): 11 s on 16 vCPUs (Intel Xeon).", "r²SCAN+rVV10 single point with independent-particle optics (8 atoms, 72 k-points, 36-point k-mesh for the optics, 83 bands, k·p interpolation between the k-points): 81 s on 4 vCPUs (Intel Xeon).", "r²SCAN+rVV10 single point with independent-particle optics (8 atoms, 72 k-points, 1 k-point for the optics, 16 empty bands): 23 s on 4 vCPUs (Intel Xeon).", "Together these used 9.9 vCPU-minutes."]}}